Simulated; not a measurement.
{"series": "Loss of Ph from BPhZ2 as a radical, in the gas", "what_changes": "the ligand Z, which stays", "about": "These values are gathered from the members' own records, and the series may have further members that aren't given here. A pair of members is compared in the methods that have both. The methods disagree on it if two put it in opposite orders, each by more than any stated margin, and it's otherwise too close to tell if one is within that margin. Signs are counted likewise. A percentage is null where the mean size is within the margin. Agreement between methods doesn't show that they're right.", "quantities": [{"quantity": "the reaction's enthalpy at 298 K, in kJ/mol", "methods_and_checks": ["Single points, in Gaussian bases, on PBE0-D3(BJ) structures, with shared vibrational and spin–orbit terms. CCSD(T) is in a triple-zeta basis, with MP2's correction to quadruple zeta. A member may never have been made. The check that follows covers only the members that are marked as within it. On 36 measured main-group bond enthalpies (nearly all to H, halogens or alkyls, and none of them to Ga or In), ωB97M-V is off by a mean of 10 kJ/mol (3.1%), and passes the marks that were set beforehand."], "members": [{"member": "BH2Ph (Z = H)", "ωB97M-V": 511.8, "PBE0-D3(BJ)": 495.2, "r²SCAN-D4": 473.9, "ωB97M(2)": 510.8, "CCSD(T)": 499.5}, {"member": "BMe2Ph (Z = Me)", "ωB97M-V": 492.8, "PBE0-D3(BJ)": 471.3, "r²SCAN-D4": 448.6, "ωB97M(2)": 494.1, "CCSD(T)": 486.0}, {"member": "BPh3 (Z = Ph)", "ωB97M-V": 498.8, "PBE0-D3(BJ)": 474.3, "r²SCAN-D4": 450.0, "ωB97M(2)": 500.0, "CCSD(T)": 490.4}, {"member": "BPhCl2 (Z = Cl)", "ωB97M-V": 506.7, "PBE0-D3(BJ)": 485.4, "r²SCAN-D4": 461.3, "ωB97M(2)": 507.3, "CCSD(T)": 496.1}], "agreement": {"margin": 4.0, "all methods": {"on_each_member's_sign": {"agree": 4, "disagree": 0}, "on_each_pair's_order": {"agree": 4, "disagree": 0, "too_close_to_tell": 2}}, "PBE0-D3(BJ) against ωB97M-V": {"on_each_member's_sign": {"agree": 4, "disagree": 0}, "on_each_pair's_order": {"agree": 5, "disagree": 0, "too_close_to_tell": 1}, "mean_difference": -21.0, "mean_absolute_difference_as_percent_of_the_mean_size": 4.2, "mean_absolute_difference_in_changes_between_members_as_percent_of_their_mean_size": 36.8}, "r²SCAN-D4 against ωB97M-V": {"on_each_member's_sign": {"agree": 4, "disagree": 0}, "on_each_pair's_order": {"agree": 5, "disagree": 0, "too_close_to_tell": 1}, "mean_difference": -44.1, "mean_absolute_difference_as_percent_of_the_mean_size": 8.8, "mean_absolute_difference_in_changes_between_members_as_percent_of_their_mean_size": 52.2}, "ωB97M(2) against ωB97M-V": {"on_each_member's_sign": {"agree": 4, "disagree": 0}, "on_each_pair's_order": {"agree": 5, "disagree": 0, "too_close_to_tell": 1}, "mean_difference": 0.525, "mean_absolute_difference_as_percent_of_the_mean_size": 0.2, "mean_absolute_difference_in_changes_between_members_as_percent_of_their_mean_size": 11.6}, "CCSD(T) against ωB97M-V": {"on_each_member's_sign": {"agree": 4, "disagree": 0}, "on_each_pair's_order": {"agree": 5, "disagree": 0, "too_close_to_tell": 1}, "mean_difference": -9.53, "mean_absolute_difference_as_percent_of_the_mean_size": 1.9, "mean_absolute_difference_in_changes_between_members_as_percent_of_their_mean_size": 28.8}}}, {"quantity": "the length of the bond that breaks, in Å", "methods_and_checks": ["Relaxed in PBE0-D3(BJ), in the DFT code. On 33 measured gas-phase bond lengths, PBE0-D3(BJ) is off by a mean of 0.009 Å (0.5%), and passes the marks that were set beforehand."], "members": [{"member": "BH2Ph (Z = H)", "PBE0-D3(BJ)": 1.531}, {"member": "BMe2Ph (Z = Me)", "PBE0-D3(BJ)": 1.563}, {"member": "BPh3 (Z = Ph)", "PBE0-D3(BJ)": 1.558}, {"member": "BPhCl2 (Z = Cl)", "PBE0-D3(BJ)": 1.54}]}]}